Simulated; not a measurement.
{"formula": "NbO2", "space_group": "I4_1/a", "property": "orbital make-up of the electronic states", "method": {"name": "r²SCAN, with Löwdin's projections of the states", "program": "our DFT code", "known_error": "In our tests on 61 crystals, our DFT code and VASP agreed within 0.05 eV on a centre and 1 point on a share nine times in ten, but another choice of orbitals often changes a share by 10 to 60% of itself, and typically moves a centre by 0.1 eV, or by 0.3 for an early metal's d and 0.7 for a metal's p."}, "notes": ["Our DFT code projects the states on free atoms' orbitals, made orthogonal by Löwdin's method, and our own script averages over energy, so counts and shares are approximate.", "A shell's centre is the mean energy of the middle 80% of its filled states, over all its element's atoms, and its marks are the means around their 10% and 90% points. Its count includes its share of the bonds, so a formally empty shell has one too.", "What a shell has below the lowest energy that is counted, as in the 2s bands of N, O and F, is left out, so its count can be short.", "Energies are from the valence-band top, and states are counted down to −12 eV. A shell may have gaps between its marks, so its centre is a mean and needn't be a level. Weight in a distant band can pull a mark far out, and the centre too.", "The shares of the highest filled and the lowest empty state are means over any states that are degenerate with them. Those within 0.3 eV can differ, since a flatter band nearby can outweigh that state.", "The rest of the states lies in shells that aren't named, such as most elements' outer s, or in no orbital, as between the atoms. Most metals' empty p shells aren't projected on, so their neighbours' counts and shares take in part of that weight.", "The remaining notes are on the crystal's structure and ground state.", "A crystal with this formula and space group has been made, but this one began from another, predicted structure, and needn't have the same arrangement of atoms."], "values": {"filled_shells": {"Nb 4d": {"electrons_per_atom": 2.8, "centre_eV": -4.5, "lower_mark_eV": -7.4, "upper_mark_eV": -0.2}, "O 2p": {"electrons_per_atom": 4.9, "centre_eV": -5.04, "lower_mark_eV": -7.2, "upper_mark_eV": -3.3}}, "shares_within_0.3_eV_of_the_valence_band_top_percent": {"Nb 4d": 83, "O 2p": 15, "the rest": 3}, "shares_within_0.3_eV_of_the_conduction_band_bottom_percent": {"Nb 4d": 85, "O 2p": 13, "the rest": 3}, "shares_of_the_highest_filled_state_percent": {"Nb 4d": 88, "O 2p": 10, "the rest": 3}, "shares_of_the_lowest_empty_state_percent": {"Nb 4d": 88, "O 2p": 9, "the rest": 2}}, "structure": {"origin_choice": 2, "cell": {"a": 9.688, "c": 5.991}, "sites": [["Nb", "16f", 0.0115, 0.0078, 0.2767], ["O", "16f", 0.1027, 0.4012, 0.0078], ["O", "16f", 0.1094, 0.3851, 0.4868]], "relaxed_in": "r²SCAN", "starting_structure": "a calculated one from the Open Quantum Materials Database"}, "ground_state": {"method": "r²SCAN", "program": "our DFT code", "energy_above_hull_meV_per_atom": 0, "magnetic_order": "none"}, "notes_on_the_results": {"notes": ["The remaining notes are on the crystal's structure and ground state.", "At its size, the gap in r²SCAN is typically 20 to 40% too narrow, by our tests, and can be under half the real one."]}, "run_times": {"this_property": ["Our DFT code, r²SCAN single point with density of states (24 atoms, 6×6×6 k-mesh, 11×11×11 k-mesh for the density of states): 32 s on 16 vCPUs (AMD EPYC)."]}}